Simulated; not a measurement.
{"material": "amorphous SiO₂/largely crystalline HfO₂ with an oxide layer of 75% Zr and 25% Sc", "family": "dipole layers between amorphous silica and largely crystalline hafnia", "design": {"dopant": "Zr", "codopant": "Sc", "share": 25}, "added_cations_1e14_per_cm2": {"Sc": 1.81, "Zr": 5.44}, "method": "Learned potentials made this structure. NEP89 quenched the two films, and PET-MAD relaxed them, and then, with every mass set to 25 u, melted the middle of the stack at 5000 K, held it at 3200 K for 4.5 ps, cooled it to 1400 K in 9 ps and then to 100 K, and relaxed it. r²SCAN at 500 eV (PAW, Γ point, dipole correction) then relaxed it for up to 12 steps, towards 0.12 eV/Å. Atoms tagged 0 stayed where the potentials put them, and those tagged 2 moved as one body. The undoped stacks' and crystalline oxides' values were calculated beforehand in the DFT code, with the same PAW files. A threshold shift is the vacuum step of a blank, which is the same stack with a layer of HfO₂, less this stack's.", "check_against_measurements": "This method missed its check: for six elements, differences between mean shifts were 0.32 V off, where 0.25 was allowed and predicting no change gives 0.44. That supports a large change's direction, and not its size. The other quantities are unchecked. Measured with Sc alone, in other stacks: −0.05 V for a whole film of its oxide, with fixed charge taken out (Adachi et al., ECS Transactions 11(4), 157, 2007). No measured shift was compared for Zr.", "limits": "There is no silicon channel, gate metal or fixed charge, and the layer was put at the interface by hand. The potentials have no explicit long-range electrostatics. PET-MAD's energies favour large dipoles more than r²SCAN's do, so it probably exaggerates differences between layers. The slab's free faces can set its gap. The melt's height is fixed by an assumed volume for each oxide, which the added thickness mostly repeats.", "note": "This is one small glass. Its step scatters from glass to glass by 0.6 to 1.2 V, depending on the layer, so only the mean of many is a prediction. A state's shares are as the DFT code divides it among the atoms, and another division would give other shares.", "zero_of_the_shifts": "The blank only adds HfO₂ to HfO₂, which should shift nothing, yet its vacuum step lies 0.26 ± 0.05 V from that of the stack with no layer, for an unknown cause. So the zero of these shifts is unsure by about that much, and those from the blank were mostly more negative than the measured ones. This layer's mean shift is negative from the blank and positive from the stack with no layer, so the calculation doesn't show which way it moves a threshold.", "threshold_shift_of_all_cells_V": {"mean": -0.095, "standard_error": 0.066, "cells": 127, "mean_from_the_stack_with_no_layer": 0.167}, "r2SCAN": {"vacuum_step_hafnia_less_silica_eV": -0.927, "slab_gap_eV": 4.097, "highest_filled_state_shares": {"O": 0.96, "Si": 0.0, "Hf": 0.04, "Zr": 0.0, "Sc": 0.0}, "lowest_empty_state_shares": {"O": 0.36, "Si": 0.0, "Hf": 0.38, "Zr": 0.08, "Sc": 0.18}, "threshold_shift_V": -0.718, "largest_force_left_eV_per_angstrom": 0.085, "dopants": {"Sc": {"effective_coordination_number": 4.93, "oxygen_bond_angstrom": 2.121, "share_of_its_oxygens_on_Si": 0.4, "share_of_its_oxygens_on_Hf": 0.9}, "Zr": {"effective_coordination_number": 5.06, "oxygen_bond_angstrom": 2.072, "share_of_its_oxygens_on_Si": 0.23, "share_of_its_oxygens_on_Hf": 0.73}}, "Si_O_Si_bridges": 42, "oxygens_on_one_Si": 12, "O_O_bonds": 0}, "structure_from_the_learned_potentials": {"cell_angstrom": [10.5, 10.5, 29.0], "elements": "O Si Si O O Si Si O O Si O O Si O O O O O Si O O O O O O O O O Si O O Si O O O Si Si O O O Si O O O Si O O Si O O Si Si Si O Si O O O O Si O O Si Si Si O Si Si O O O O O O Hf O Hf Hf O O O O Hf Hf O Hf O O O O O O Hf Hf O O Hf Hf O O Hf O O Hf Hf O O O O Hf Hf O O Hf O O Hf O O O O O Hf O O Hf O Hf O Hf O O O O Hf O O O Hf O O O O Hf O O Zr O Zr O O Zr O Zr O O O O Zr Sc Zr O O Sc O O O", "tags": "01110100000101101000111101010101000000001111011110100011100101011101100111221122212122111222121122112212222111121121112212121211122222121122112111111111111111111111111", "positions_angstrom": [[0.079, 10.281, 7.607], [6.092, 1.391, 13.893], [7.602, 5.52, 10.709], [0.795, 3.678, 9.738], [1.404, 2.57, 7.403], [7.188, 3.046, 9.061], [5.028, 10.358, 6.971], [2.867, 2.865, 5.293], [10.083, 4.404, 7.626], [9.795, 4.608, 6.015], [2.537, 8.238, 8.375], [9.188, 5.133, 10.739], [1.362, 2.436, 5.781], [8.945, 8.904, 11.467], [5.361, 8.489, 15.825], [9.0, 10.304, 5.448], [7.31, 7.111, 10.379], [5.268, 10.115, 8.55], [1.043, 3.939, 8.203], [8.203, 4.44, 5.664], [8.517, 9.137, 8.961], [3.606, 6.881, 11.805], [10.494, 3.131, 11.945], [0.81, 7.566, 13.334], [4.459, 1.349, 6.667], [4.83, 2.02, 17.962], [0.972, 0.906, 5.391], [4.183, 0.489, 10.603], [0.024, 10.211, 5.969], [2.301, 4.579, 11.842], [4.045, 9.175, 6.438], [3.66, 0.833, 12.087], [6.815, 3.069, 7.447], [0.403, 8.743, 5.448], [2.076, 5.134, 7.808], [9.358, 0.05, 8.659], [3.682, 5.298, 8.03], [0.218, 3.483, 5.254], [10.279, 6.094, 5.565], [7.656, 1.917, 5.328], [2.782, 5.804, 10.861], [0.229, 10.49, 12.475], [7.016, 5.232, 12.212], [2.476, 1.929, 11.964], [0.621, 7.326, 6.188], [3.822, 5.34, 9.667], [5.249, 1.03, 15.287], [5.635, 0.351, 9.921], [6.593, 9.759, 10.669], [2.228, 7.192, 5.977], [10.272, 9.804, 11.118], [4.264, 2.882, 6.139], [7.805, 0.562, 6.193], [8.265, 0.832, 7.738], [9.871, 3.661, 10.526], [8.725, 2.856, 9.667], [6.83, 4.549, 9.637], [6.435, 10.212, 6.189], [4.238, 3.925, 7.396], [10.069, 7.461, 14.403], [4.31, 6.599, 7.276], [0.737, 8.89, 10.172], [3.308, 7.849, 6.986], [1.594, 3.213, 12.452], [1.173, 7.748, 9.096], [9.862, 0.548, 10.092], [7.058, 3.302, 5.876], [7.785, 8.692, 10.354], [1.506, 6.497, 10.106], [5.545, 3.432, 5.259], [0.199, 7.421, 7.773], [6.564, 2.883, 14.328], [9.171, 7.638, 20.027], [9.602, 3.608, 19.963], [4.082, 3.904, 22.22], [0.2, 3.906, 23.694], [0.132, 8.918, 19.617], [1.042, 6.187, 17.226], [5.498, 5.658, 21.737], [2.968, 5.653, 21.932], [2.642, 0.402, 23.742], [9.283, 6.052, 14.183], [6.746, 2.153, 23.32], [4.065, 10.011, 16.039], [8.219, 5.654, 21.932], [6.747, 9.152, 23.32], [9.584, 9.238, 17.839], [2.487, 8.981, 15.366], [4.622, 7.442, 20.064], [7.891, 7.402, 23.744], [5.451, 3.906, 23.692], [5.495, 2.156, 21.735], [0.446, 2.606, 15.621], [1.497, 9.151, 23.322], [6.253, 5.687, 14.643], [9.806, 2.013, 17.759], [1.496, 5.652, 23.322], [4.083, 7.404, 22.221], [0.127, 0.549, 15.467], [7.035, 8.992, 18.598], [1.496, 2.153, 23.32], [0.201, 0.406, 23.693], [2.017, 2.623, 19.094], [9.334, 3.904, 22.22], [9.333, 7.405, 22.22], [0.2, 7.408, 23.696], [0.246, 2.157, 21.736], [4.155, 9.696, 17.976], [6.702, 0.549, 19.75], [8.163, 7.404, 18.051], [5.448, 5.572, 19.662], [2.969, 9.152, 21.932], [7.741, 4.132, 16.304], [6.074, 2.786, 16.433], [7.892, 0.402, 23.743], [2.514, 0.815, 16.576], [7.216, 8.992, 15.053], [4.428, 3.918, 20.057], [2.641, 7.4, 23.745], [2.968, 2.155, 21.931], [1.314, 10.495, 18.787], [8.218, 9.154, 21.932], [8.131, 0.288, 18.233], [2.642, 3.903, 23.746], [1.214, 7.645, 18.563], [9.332, 0.404, 22.219], [9.333, 2.756, 14.523], [3.066, 1.092, 18.518], [0.441, 4.23, 16.79], [4.082, 0.404, 22.219], [5.45, 0.408, 23.693], [0.248, 5.658, 21.738], [8.219, 2.155, 21.93], [5.45, 7.407, 23.696], [5.362, 9.341, 19.603], [0.247, 9.157, 21.736], [9.501, 0.315, 20.038], [9.444, 5.846, 18.011], [6.747, 5.652, 23.322], [5.497, 9.157, 21.737], [7.951, 7.554, 16.137], [4.157, 0.484, 20.153], [7.892, 3.902, 23.744], [5.92, 2.408, 19.644], [9.207, 8.865, 14.289], [1.563, 3.161, 14.07], [7.992, 4.535, 14.361], [6.325, 1.822, 9.719], [4.872, 6.296, 16.223], [6.382, 8.206, 13.279], [7.322, 2.272, 18.016], [0.263, 1.973, 19.603], [4.995, 1.506, 12.742], [8.821, 3.922, 18.124], [7.328, 0.376, 13.677], [6.975, 4.242, 19.467], [7.576, 0.026, 16.344], [0.331, 7.475, 15.876], [2.668, 8.136, 13.485], [9.431, 0.443, 13.886], [5.533, 6.57, 12.974], [3.947, 6.798, 14.321], [4.987, 4.338, 16.625], [0.938, 9.717, 16.677], [6.224, 6.464, 17.988], [3.294, 9.961, 12.877], [3.004, 6.199, 16.92]]}, "structure_after_r2SCAN": {"cell_angstrom": [10.5, 10.5, 29.0], "elements": "O Si Si O O Si Si O O Si O O Si O O O O O Si O O O O O O O O O Si O O Si O O O Si Si O O O Si O O O Si O O Si O O Si Si Si O Si O O O O Si O O Si Si Si O Si Si O O O O O O Hf O Hf Hf O O O O Hf Hf O Hf O O O O O O Hf Hf O O Hf Hf O O Hf O O Hf Hf O O O O Hf Hf O O Hf O O Hf O O O O O Hf O O Hf O Hf O Hf O O O O Hf O O O Hf O O O O Hf O O Zr O Zr O O Zr O Zr O O O O Zr Sc Zr O O Sc O O O", "tags": "01110100000101101000111101010101000000001111011110100011100101011101100111221122212122111222121122112212222111121121112212121211122222121122112111111111111111111111111", "positions_angstrom": [[0.079, 10.281, 7.607], [6.007, 1.755, 13.811], [7.542, 5.581, 10.696], [0.75, 3.698, 9.735], [1.404, 2.57, 7.403], [7.144, 3.074, 9.069], [5.028, 10.358, 6.971], [2.867, 2.865, 5.293], [10.083, 4.404, 7.626], [9.795, 4.608, 6.015], [2.537, 8.238, 8.375], [9.118, 5.153, 10.754], [1.362, 2.436, 5.781], [8.959, 8.932, 11.44], [5.134, 8.894, 15.655], [9.0, 10.304, 5.448], [7.296, 7.166, 10.315], [5.268, 10.115, 8.55], [1.043, 3.939, 8.203], [8.203, 4.44, 5.664], [8.534, 9.135, 8.936], [3.507, 7.04, 11.724], [10.449, 3.151, 11.932], [0.676, 7.84, 13.268], [4.459, 1.349, 6.667], [4.632, 2.448, 17.867], [0.972, 0.906, 5.391], [4.172, 0.474, 10.651], [0.024, 10.211, 5.969], [2.237, 4.692, 11.846], [4.045, 9.175, 6.438], [3.685, 1.044, 12.085], [6.815, 3.069, 7.447], [0.403, 8.743, 5.448], [2.076, 5.134, 7.808], [9.358, 0.05, 8.659], [3.682, 5.298, 8.03], [0.218, 3.483, 5.254], [10.279, 6.094, 5.565], [7.656, 1.917, 5.328], [2.734, 5.891, 10.847], [0.276, 10.538, 12.446], [6.908, 5.407, 12.189], [2.446, 2.064, 11.916], [0.621, 7.326, 6.188], [3.785, 5.378, 9.67], [5.067, 1.419, 15.142], [5.61, 0.372, 9.92], [6.624, 9.821, 10.64], [2.228, 7.192, 5.977], [10.288, 9.832, 11.108], [4.264, 2.882, 6.139], [7.805, 0.562, 6.193], [8.265, 0.832, 7.738], [9.823, 3.692, 10.52], [8.676, 2.873, 9.678], [6.784, 4.579, 9.638], [6.435, 10.212, 6.189], [4.238, 3.925, 7.396], [9.896, 7.798, 14.293], [4.31, 6.599, 7.276], [0.76, 8.935, 10.156], [3.308, 7.849, 6.986], [1.544, 3.319, 12.447], [1.16, 7.774, 9.084], [9.849, 0.569, 10.086], [7.058, 3.302, 5.876], [7.793, 8.732, 10.331], [1.435, 6.508, 10.074], [5.545, 3.432, 5.259], [0.199, 7.421, 7.773], [6.462, 3.233, 14.266], [8.968, 8.055, 19.925], [9.379, 4.0, 19.845], [3.839, 4.334, 22.109], [-0.043, 4.337, 23.583], [-0.107, 9.365, 19.518], [0.833, 6.576, 17.158], [5.254, 6.089, 21.626], [2.725, 6.084, 21.821], [2.399, 0.833, 23.631], [9.095, 6.414, 14.065], [6.503, 2.583, 23.209], [3.824, 10.406, 15.825], [7.976, 6.084, 21.821], [6.504, 9.582, 23.209], [9.334, 9.654, 17.749], [2.248, 9.262, 15.296], [4.356, 7.872, 19.95], [7.648, 7.832, 23.633], [5.208, 4.337, 23.581], [5.252, 2.587, 21.624], [0.274, 2.905, 15.62], [1.254, 9.582, 23.21], [6.099, 6.029, 14.577], [9.65, 2.429, 17.629], [1.254, 6.083, 23.211], [3.84, 7.834, 22.11], [-0.111, 0.845, 15.398], [6.816, 9.373, 18.568], [1.253, 2.583, 23.209], [-0.042, 0.837, 23.582], [1.805, 3.042, 18.937], [9.091, 4.334, 22.109], [9.09, 7.836, 22.109], [-0.043, 7.838, 23.585], [0.003, 2.588, 21.625], [3.987, 10.157, 17.78], [6.421, 0.963, 19.642], [7.929, 7.802, 17.964], [5.189, 5.991, 19.556], [2.726, 9.583, 21.821], [7.534, 4.529, 16.244], [5.893, 3.159, 16.352], [7.649, 0.833, 23.632], [2.275, 1.199, 16.424], [7.007, 9.365, 14.952], [4.187, 4.338, 19.945], [2.398, 7.831, 23.634], [2.725, 2.586, 21.82], [1.094, 10.938, 18.707], [7.975, 9.584, 21.821], [7.868, 0.675, 18.154], [2.4, 4.333, 23.634], [0.996, 8.203, 18.329], [9.089, 0.835, 22.108], [9.215, 3.17, 14.482], [2.859, 1.502, 18.362], [0.223, 4.626, 16.684], [3.839, 0.835, 22.108], [5.207, 0.838, 23.582], [0.005, 6.088, 21.626], [7.976, 2.585, 21.819], [5.207, 7.837, 23.584], [5.096, 9.76, 19.477], [0.004, 9.587, 21.625], [9.26, 0.736, 19.927], [9.261, 6.272, 17.939], [6.504, 6.083, 23.21], [5.254, 9.587, 21.626], [7.739, 7.952, 16.053], [3.874, 0.883, 20.031], [7.65, 4.333, 23.633], [5.709, 2.854, 19.552], [9.031, 9.198, 14.184], [1.485, 3.288, 14.057], [7.865, 4.867, 14.299], [6.26, 1.857, 9.7], [4.673, 6.654, 16.138], [6.259, 8.475, 13.173], [7.147, 2.687, 17.956], [0.073, 2.372, 19.497], [5.003, 1.868, 12.572], [8.67, 4.33, 17.993], [7.241, 0.727, 13.612], [6.727, 4.69, 19.359], [7.286, 0.398, 16.291], [0.107, 7.817, 15.787], [2.525, 8.443, 13.452], [9.379, 0.699, 13.74], [5.417, 6.832, 12.893], [3.786, 7.112, 14.235], [4.783, 4.698, 16.48], [0.715, 9.992, 16.624], [5.984, 6.88, 17.877], [3.404, 10.295, 13.101], [2.81, 6.568, 16.874]]}, "run_times": ["melt and quench of 2 cells with the learned potential PET-MAD, 64 runs (167 atoms): 2,352 to 5,204 s each on 4 vCPUs (AMD EPYC, Intel Xeon).", "r²SCAN relaxation, 128 runs (167 atoms): 99 to 1,208 s each on 16 vCPUs (AMD EPYC, Intel Xeon).", "HSE06 single point, 4 runs (167 atoms): 460 to 646 s each on 16 vCPUs (AMD EPYC)."]}